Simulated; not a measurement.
{"formula": "Ba4GeSiS8", "space_group": "Pmc2_1", "property": "surface energy and band edges", "of": {"face": "(1 1 0)", "termination": "2 Ba, with S at 0.29 Å beneath it as cut"}, "method": {"name": "r²SCAN+rVV10 on a slab, with HSE06 for the band edges that are marked so", "program": "dft", "known_error": "In our tests on ten faces, ionisation energies were on average 0.4 eV off in HSE06 and 0.8 in r²SCAN, and up to 1.1 and 1.7 too low (MgO), and seven faces' affinities 0.3 and 0.4 eV off on average, and up to 0.9 and 1.2; the surface energy is untested."}, "notes": ["The cut breaks 19.3 Ba–S (3.20 to 3.53 Å) bonds per nm², for the two new faces together.", "The slab is bare and stoichiometric. A learned potential (PET-OMat) chose its cut and starting positions, from which r²SCAN+rVV10 relaxed it, with its middle held. A reconstruction may have been missed.", "The remaining notes are on the crystal's structure and ground state.", "The gap in r²SCAN+rVV10 is typically 20 to 30% too narrow, by our tests."], "values": {"surface_energy_J_per_m2": 0.57, "ionisation_energy_eV": 4.94, "electron_affinity_eV": 2.01, "ionisation_energy_hse06_eV": 5.3, "electron_affinity_hse06_eV": 1.73, "gap_at_face_eV": 2.93, "tensile_surface_stress_averaged_over_directions_N_per_m": 0.1, "outer_atoms_move_out_from_slab_middle_A": {"Ba": -0.42}}, "structure": {"cell": {"a": 6.797, "b": 12.151, "c": 8.944}, "sites": [["Ba", "2a", 0, 0.0796, 0], ["Ba", "2a", 0, 0.3285, 0.3545], ["Ba", "2b", 0.5, 0.1569, 0.6138], ["Ba", "2b", 0.5, 0.4207, 0.9607], ["Ge", "2a", 0, 0.3256, 0.7518], ["Si", "2b", 0.5, 0.1742, 0.2118], ["S", "2a", 0, 0.1539, 0.6685], ["S", "2a", 0, 0.3478, 0.9954], ["S", "2b", 0.5, 0.1542, 0.9765], ["S", "2b", 0.5, 0.3389, 0.2894], ["S", "4c", 0.2469, 0.1003, 0.3036], ["S", "4c", 0.2659, 0.3944, 0.6524]], "relaxed_in": "r²SCAN+rVV10", "starting_structure": "a calculated one from the Materials Project", "slab": {"atoms": 84, "thickness_A": 17.8, "surface_cell": {"a": 8.94, "b": 13.92, "gamma": 90.0}}}, "ground_state": {"method": "r²SCAN+rVV10", "program": "dft", "energy_above_hull_meV_per_atom": 10, "magnetic_order": "none"}, "notes_on_the_results": {"notes": ["Another cut of this face gives 0.71 J/m²."]}, "run_times": {"this_property": ["The learned potential PET-OMat, first guess at the structure, which DFT may not use (28 atoms): 8 s on 4 vCPUs (Intel Xeon).", "The learned potential PET-OMat, screening and relaxations of candidate slabs, 3 runs (at most 128 atoms): from 98 s (1 face) to 7.8 min (12 faces) on 16 vCPUs, summing to 12 min.", "r²SCAN+rVV10 relaxation in a fixed cell, 10 runs (cell with vacuum): from 17 s (28 atoms, 6 k-points, 4 steps) to 2.0 min (84 atoms, 4 k-points, 7 steps) on 16 vCPUs (AMD EPYC), summing to 9.3 min.", "r²SCAN+rVV10 single point, 6 runs (28 atoms): from 14 s (4 k-points, cell with vacuum) to 35 s (24 k-points) on 4 vCPUs (AMD EPYC), summing to 2.5 min.", "r²SCAN+rVV10 single point, 13 runs: from 16 s (56 atoms, 2 k-points, cell with vacuum) to 46 s (84 atoms, 6 k-points, cell with vacuum) on 16 vCPUs (AMD EPYC), summing to 6.7 min.", "r²SCAN+rVV10 single point with band energies, 5 runs (cell with vacuum): from 71 s (56 atoms, 9 k-points, bands at 16 k-points) to 2.7 min (84 atoms, 6 k-points, bands at 14 k-points) on 16 vCPUs (AMD EPYC), summing to 9.6 min.", "r²SCAN+rVV10 single point with band energies, 2 runs (28 atoms, bands at 1 k-point): 20 s (12 k-points) and 27 s (18 k-points) on 4 vCPUs (AMD EPYC).", "HSE06 single point with band energies (28 atoms, 18 k-points, bands at 2 k-points): 39 s on 32 vCPUs (AMD EPYC).", "HSE06 single point, 5 runs (cell with vacuum): from 20 s (28 atoms, 4 k-points) to 1.8 min (56 atoms, 2 k-points) on 16 vCPUs (AMD EPYC), summing to 4.7 min.", "Together these used 12 vCPU-hours.", "These runs were for 5 cuts of its faces together."]}}